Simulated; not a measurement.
{"formula": "ZrRhGa", "space_group": "P-62m", "property": "shifts of the vibrations at Γ with pressure", "method": {"name": "harmonic modes at Γ, from force constants by perturbation theory in r²SCAN, in cells with 2% less and more volume, with the shape and atoms relaxed", "program": "The DFT code, with our own scripts for the modes and their slopes", "known_error": "In our only test on a metal, Sb, the slope was nearly twice the measured one, while in 14 insulators without moments, half of 62 measured slopes, all under 10 cm⁻¹ per GPa, were met within 0.4."}, "notes": ["A Grüneisen parameter is −d ln ν/d ln V, and a slope is that times the frequency over the bulk modulus, both at zero pressure and 0 K.", "In our tests, two codes' Grüneisen parameters differed by up to 0.15 for lines above 170 cm⁻¹, and mostly by up to 0.4 for those from 90 to 150, and none under 90 was compared. For a line near 90 cm⁻¹ that pressure softens fast, they were −5.9 and −4.4.", "In our tests on 20 non-magnetic metals in r²SCAN, 1.5 times the k-points along each axis changed the highest line's Grüneisen parameter by 3% or less in 18, and by 10 and 14% in the other two.", "The k-points can move a metal's low modes far: in our tests a denser mesh raised one by half in one metal, and made a large imaginary one real in another."], "caution": "Some of these results are doubtful; see the notes after them.", "values": {"highest_mode_slope_cm-1_per_GPa": 2.2, "highest_mode_gruneisen_parameter": 1.56, "least_gruneisen_parameter_of_modes_from_50_cm-1": 0.9, "modes": [{"frequency_cm-1": 103, "symmetry": "E′", "allowed_in": "Raman and infrared", "gruneisen_parameter": 1.6, "slope_cm-1_per_GPa": 1.0, "kinetic_energy_and_motion": "Rh 56%, Ga 33%"}, {"frequency_cm-1": 114, "symmetry": "A1′", "allowed_in": "Raman", "gruneisen_parameter": 1.6, "slope_cm-1_per_GPa": 1.2, "kinetic_energy_and_motion": "Zr 71%, Ga 29%"}, {"frequency_cm-1": 128, "symmetry": "A2″", "allowed_in": "infrared", "gruneisen_parameter": 0.9, "slope_cm-1_per_GPa": 0.7, "kinetic_energy_and_motion": "Rh 72%, Ga 23%"}, {"frequency_cm-1": 132, "symmetry": "A2′", "allowed_in": "neither Raman nor infrared", "gruneisen_parameter": 1.7, "slope_cm-1_per_GPa": 1.4, "kinetic_energy_and_motion": "Ga 64%, Zr 36%"}, {"frequency_cm-1": 137, "symmetry": "E″", "allowed_in": "Raman", "gruneisen_parameter": 2.2, "slope_cm-1_per_GPa": 1.9, "kinetic_energy_and_motion": "Zr 73%, Ga 27%"}, {"frequency_cm-1": 143, "symmetry": "E′", "allowed_in": "Raman and infrared", "gruneisen_parameter": 2.0, "slope_cm-1_per_GPa": 1.8, "kinetic_energy_and_motion": "Zr 76%"}, {"frequency_cm-1": 144, "symmetry": "A1″", "allowed_in": "neither Raman nor infrared", "gruneisen_parameter": 1.8, "slope_cm-1_per_GPa": 1.6, "kinetic_energy_and_motion": "Rh 100%"}, {"frequency_cm-1": 154, "symmetry": "E′", "allowed_in": "Raman and infrared", "gruneisen_parameter": 2.4, "slope_cm-1_per_GPa": 2.3, "kinetic_energy_and_motion": "Rh 81%, Zr 19%"}, {"frequency_cm-1": 163, "symmetry": "E″", "allowed_in": "Raman", "gruneisen_parameter": 1.6, "slope_cm-1_per_GPa": 1.6, "kinetic_energy_and_motion": "Ga 73%, Zr 27%"}, {"frequency_cm-1": 172, "symmetry": "A2″", "allowed_in": "infrared", "gruneisen_parameter": 2.48, "slope_cm-1_per_GPa": 2.6, "kinetic_energy_and_motion": "Zr 53%, Rh 47%"}, {"frequency_cm-1": 173, "symmetry": "E′", "allowed_in": "Raman and infrared", "gruneisen_parameter": 2.21, "slope_cm-1_per_GPa": 2.4, "kinetic_energy_and_motion": "Rh 65%, Zr 34%"}, {"frequency_cm-1": 197, "symmetry": "E′", "allowed_in": "Raman and infrared", "gruneisen_parameter": 2.03, "slope_cm-1_per_GPa": 2.5, "kinetic_energy_and_motion": "Ga 60%, Zr 20%, Rh 20%"}, {"frequency_cm-1": 201, "symmetry": "A2″", "allowed_in": "infrared", "gruneisen_parameter": 1.75, "slope_cm-1_per_GPa": 2.2, "kinetic_energy_and_motion": "Ga 51%, Rh 42%"}, {"frequency_cm-1": 212, "symmetry": "E′", "allowed_in": "Raman and infrared", "gruneisen_parameter": 2.2, "slope_cm-1_per_GPa": 2.9, "kinetic_energy_and_motion": "Ga 68%, Rh 28%"}, {"frequency_cm-1": 222, "symmetry": "A1′", "allowed_in": "Raman", "gruneisen_parameter": 1.83, "slope_cm-1_per_GPa": 2.5, "kinetic_energy_and_motion": "Ga 71%, Zr 29%"}, {"frequency_cm-1": 222, "symmetry": "A2′", "allowed_in": "neither Raman nor infrared", "gruneisen_parameter": 1.56, "slope_cm-1_per_GPa": 2.2, "kinetic_energy_and_motion": "Zr 64%, Ga 36%"}], "bulk_modulus_GPa": 161, "percent_change_of_axes_for_1_percent_of_volume": {"a": 0.23, "c": 0.55}}, "structure": {"cell": {"a": 7.169, "c": 3.423}, "sites": [["Zr", "3f", 0.3995, 0, 0], ["Rh", "1a", 0, 0, 0], ["Rh", "2d", "1/3", "2/3", 0.5], ["Ga", "3g", 0.7331, 0, 0.5]], "relaxed_in": "r²SCAN", "starting_structure": "a calculated one from the Materials Project"}, "ground_state": {"method": "r²SCAN", "program": "dft", "energy_above_hull_meV_per_atom": 0, "magnetic_order": "none"}, "notes_on_the_results": {"notes": ["If it's really a metal, free electrons largely hide the infrared lines.", "Its harmonic spectrum, by frozen waves, has a mode of 97i cm⁻¹ at L, so the crystal may distort at 0 K, and all of this is for the undistorted structure."]}, "run_times": {"this_property": ["r²SCAN relaxation in a fixed cell, 7 runs (9 atoms, 735 k-points): from 10 s (1 step) to 14 s (3 steps) on 16 vCPUs (AMD EPYC), summing to 84 s.", "r²SCAN DFPT Γ-point phonons with their ground state, 3 runs (9 atoms, 735 k-points): 15 to 18 min each on 16 vCPUs (AMD EPYC), summing to 51 min.", "Together these used 14 vCPU-hours."]}}